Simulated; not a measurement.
{"material": "amorphous Ti₉₂Hf₈ oxide", "nominal_atomic_percent": {"Hf": 2.67, "O": 66.67, "Ti": 30.67}, "how_its_cells_were_made": "The learned potential PET-MAD-S 1.6 cooled 6 melts of about 100 atoms (starting temperature 2800 to 3200 K) at 61 to 71 K/ps, with its pressure corrected to DFT's, to 45% of their starting temperature, and then to 300 K in a few ps. VASP, in r²SCAN+rVV10 without spin, then relaxed each glass's atoms and volume at 0 K. Springs kept the hot anions from pairing. So fast a quench leaves more disorder than a real glass has, and the composition may really crystallise or unmix.", "cell": "Number 2 of 6. One cell's values scatter about the glass's.", "atoms_in_the_cell": {"Hf": 2, "O": 66, "Ti": 31}, "structure": {"method": "A learned potential's quench, last relaxed in r²SCAN+rVV10 by our DFT code.", "cubic_cell_side_angstrom": 10.466, "positions_angstrom": {"Hf": [[7.91, 6.61, 3.44], [7.75, 9.27, 1.41]], "O": [[4.42, 3.79, 8.5], [7.07, 0.33, 4.0], [7.44, 4.63, 3.85], [4.43, 4.87, 1.73], [1.15, 4.03, 8.43], [5.63, 2.71, 3.75], [9.29, 3.81, 7.85], [10.39, 3.86, 5.38], [9.38, 7.71, 4.43], [2.26, 6.69, 8.49], [6.18, 0.23, 1.24], [9.0, 2.74, 10.08], [6.91, 8.39, 3.14], [0.61, 3.55, 0.62], [8.26, 5.43, 9.59], [0.72, 0.86, 10.18], [8.78, 7.38, 1.58], [5.9, 8.42, 0.52], [9.42, 2.66, 2.74], [6.73, 3.07, 9.17], [4.39, 9.28, 3.14], [3.11, 7.0, 3.91], [6.54, 5.07, 7.18], [7.75, 7.53, 7.97], [0.96, 9.65, 8.09], [0.81, 1.14, 2.32], [10.07, 0.39, 4.75], [2.54, 4.34, 3.54], [8.64, 9.56, 6.79], [3.49, 7.46, 1.03], [1.18, 8.35, 10.47], [9.25, 9.67, 2.79], [5.87, 9.47, 8.25], [6.52, 6.02, 1.99], [6.88, 1.73, 7.1], [8.16, 2.33, 4.87], [5.4, 8.18, 5.76], [5.42, 6.09, 9.69], [1.46, 1.44, 6.44], [4.0, 5.84, 6.8], [9.75, 1.49, 7.36], [3.82, 1.01, 7.49], [7.52, 6.74, 5.49], [0.82, 7.87, 2.64], [3.07, 2.42, 1.59], [0.41, 8.76, 5.85], [8.56, 8.78, 9.96], [3.55, 9.49, 9.11], [3.08, 1.59, 4.2], [7.85, 0.66, 9.26], [5.2, 1.2, 9.76], [8.49, 0.87, 1.34], [1.95, 9.71, 3.62], [4.94, 2.77, 6.16], [5.02, 5.41, 4.52], [10.13, 7.1, 7.67], [2.86, 4.95, 10.1], [1.59, 6.26, 5.83], [3.12, 10.23, 1.02], [9.68, 5.43, 3.08], [2.47, 3.76, 6.37], [6.65, 3.16, 1.38], [0.05, 6.07, 10.23], [1.65, 5.8, 1.6], [2.98, 8.73, 6.57], [5.15, 0.2, 5.55]], "Ti": [[6.34, 1.78, 5.14], [3.04, 5.39, 4.89], [4.4, 9.66, 7.08], [8.95, 7.76, 6.29], [8.81, 0.97, 3.5], [10.09, 4.25, 9.63], [7.64, 9.48, 8.37], [5.22, 2.22, 8.05], [10.28, 1.86, 0.9], [9.05, 7.1, 9.25], [5.23, 6.69, 0.88], [0.14, 9.13, 3.93], [2.54, 0.92, 2.56], [3.23, 2.06, 5.89], [10.4, 6.49, 1.82], [9.1, 3.79, 4.06], [4.72, 9.99, 0.06], [6.55, 4.91, 8.9], [6.92, 1.71, 0.34], [2.83, 8.26, 2.77], [0.23, 0.07, 6.64], [2.95, 4.85, 8.13], [5.72, 9.31, 4.29], [8.31, 2.24, 8.23], [1.56, 7.61, 6.95], [0.47, 3.11, 6.88], [2.73, 4.17, 1.62], [2.11, 6.64, 10.39], [5.64, 6.25, 5.99], [5.91, 4.17, 2.73], [1.77, 9.85, 9.76]]}}, "density": {"method": "The volume that VASP's r²SCAN+rVV10 gave after the learned potential's quench.", "known_error": "It was 4% from the measured density (root mean square) in 45 oxide glasses and dense films.", "g_per_cm3": 4.2}, "thermal_conductivity": {"method": "Calculated by the harmonic theory of Allen and Feldman, in r²SCAN+rVV10 without spin, by our plane-wave PAW DFT code. That relaxed the cell's atoms again at its volume, to 0.003 eV/Å, and found its force constants by perturbation theory, at 500 eV and Γ. They were interpolated to 4×4×4 wavevectors, with the long-ranged forces of the Born charges. A mode's diffusivity sums its couplings to the others by the heat flux, and we gave that sum's delta function a Gaussian's standard deviation of 1.2 meV, which is four spacings of the lower half of the modes. The modes have Bose–Einstein statistics, and the structure is frozen at every temperature. Anharmonicity, the long free paths of sound waves, any electrons' heat and a film's interfaces are left out.", "known_error": "It usually reads low, and it failed its check on films. For about 55 bulk oxide glasses at room temperature, it gave a median 0.8 of the measured value, and 0.65 to 1.1 for eight in ten. About a quarter of those were measured as diffusivities, which we multiplied by our own heat capacities. For 19 oxide and nitride films the median was 0.8 too, but that range was 0.5 to 1.6, and it predicted the changes between one laboratory's films no better than assuming none. In–Zn and In–Ga–Zn oxides read 0.45 to 0.75, and no oxide of Hf or Zr could be checked. Other temperatures are nearly unchecked, and the cold values can be much lower still, as Si₃N₄'s was at 100 K.", "at_300_k_w_per_m_k": 1.17, "along_x_y_and_z_at_300_k_w_per_m_k": [1.16, 1.17, 1.16], "by_temperature_w_per_m_k": {"100 K": 0.507, "150 K": 0.757, "200 K": 0.94, "250 K": 1.07, "300 K": 1.17, "400 K": 1.29, "500 K": 1.35, "600 K": 1.39}}, "dielectric_response": {"method": "Perturbation theory in r²SCAN+rVV10 by our DFT code, on a shifted 2×2×2 mesh, with the ions' part from the harmonic modes at Γ. One soft mode can dominate that part in a cell.", "known_error": "These weren't themselves checked against measurements. In 356 oxide cells both constants were a median 2% above those of a method in VASP, whose static constant erred by about 25% against measured oxides. That one was 1.6 to 1.8 times too high for five of nine films with much La or Zr, and only 0.4 to 0.6 of the four highest measured constants, those of Nb₂O₅, SrTa₂O₆, LaLuO₃ and a bismuth borate.", "electronic_dielectric_constant": 5.44, "static_dielectric_constant": 28.2, "mean_born_charges_e": {"Hf": 5.54, "O": -2.64, "Ti": 5.26}}, "run_times": ["r²SCAN+rVV10 relaxation, perturbation theory with a field and Allen–Feldman sums in our DFT code (99 atoms): 622 s on 16 vCPUs (AMD EPYC)."]}